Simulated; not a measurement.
{"what": "One He atom of 8 eV hits bare W(100), along the normal, as an ion from a plasma would", "aimed_at": "point 4 of an evenly scattered sequence", "series": "Other records change one of the energy, the projectile, the angle, the aim and the surface.", "method": "Born–Oppenheimer dynamics on r²SCAN forces from plane-wave PAW DFT in VASP, at a cutoff of 400 eV, with the PAW files W_sv_GW and He_GW, one k-point off Γ, Gaussian smearing of 0.2 eV and no dipole correction. Our script moved the atoms by velocity Verlet, with a varying time step. The slab was relaxed in r²SCAN, to forces of 0.04 eV/Å, and starts at rest, with no thermal or zero-point motion. The He arrives as a neutral atom with 8 eV far from the surface, and stands for an ion that has been neutralised on its way in. The atoms at the slab's back are on weak springs, with friction and a mass of at least 16 daltons, so that they take up the shock as a deep solid would. Atoms over 3.6 Å to the side of the first contact have a weaker friction, which takes up what would have spread sideways, unless the projectile has touched them or they're off their sites. Spin-polarised states are tried as atoms come loose, but only for H and for those with two or more unpaired electrons when free, and not always for fast ones, which can be taken out from 1 Å beyond a bond's length. If a trial's state is lower, and the atom or group that gains the moment is loose, that gets the difference back as motion, having been pulled back by too high a state. Otherwise the difference is lost. Whatever comes clear of the slab is taken out of the cell, and its energy is corrected for the rest of its way by calculating it and the slab apart. The run ends 60 fs after the last atom had 1 eV or was on its way out, or at a limit of time or steps. It goes on for up to 510 fs after the hardest collision while a halogen, or a projectile heavier than He, is driven in and most of the energy is potential, since it may then rebound. If a bond has changed, an atom other than H is over 2 Å from its place, or the slab has gained or lost an atom, it's then relaxed with its back held, which is a sudden quench.", "surface": "The slab was cut from the bulk crystal, with 7 atomic layers. The lowest 2 are held at the bulk's places. The cell is narrower than the usual one, in which the electrons converged too slowly. That should matter little, since He of this energy hardly moves W. For this impact it was thickened by 1.6 Å of its crystal. The cell is W₆₄, over 80 Å², and 11.1 Å thick. Here only 8 atoms count as its back, and the rest are free. In r²SCAN its top layer relaxed into the c(2×2) zigzag, with its atoms 0.28 Å to either side of their ideal places.", "known_errors": "This is one trajectory, and no yield or mean. The first collision changes smoothly with the aim and the energy, but what leaves and what damage stays can change wholly with a shift of a few tenths of an Å, as a real surface's vibrations would bring. The surface is undamaged, where one under a plasma is soon disordered. The electrons stay in their ground state, so an ion's neutralisation energy and any heating of the electrons are left out. The usual cells' sizes and frictions were tested with the learned potential NEP89 and a ZBL repulsion, on 780 impacts of Ar at 25 to 75 eV on 13 surfaces, against cells of about 800 to 1,500 atoms, which for the amorphous ones were wider but no deeper. The projectile's fate was the same in 97%, and the energy that it kept differed by a mean 0.4% of the impact's. Where either cell lost an atom off its top, both lost as many in about 70%. The counts of broken bonds differed by 28% of their mean. In r²SCAN this method passed our check against measured scattering and trapping of noble gases on Pt and W, which doesn't test damage or sputtering. For Xe of 4 to 14 eV on Pt(111), the 89 of 96 trajectories that left at the measured angles lost a mean 47% of their energy, against 53% measured at 800 K (Rettner, Barker and Bethune, Phys. Rev. Lett. 67, 2183 (1991), read off a later replot). Their mean error was 11% of the loss, and 34% of its larger changes, of which 94% had the right sign. That met the mark that we had set beforehand. Of He atoms of 8, 15 and 25 eV on W(100), in a narrower cell of 64 atoms with the c(2×2) reconstruction, 0 of 32, 4 of 32, 9 of 32 weren't reflected, which a thin slab and a short run overstate, against 1%, 6%, 20% measured (van Gorkum and Kornelsen, Radiat. Eff. 52, 25 (1980)). That met the mark that we had set beforehand.", "depths": "Depths count down from the host's top, which is the highest atom of its own elements in the slab at rest, outside any loose molecule, and are negative above that. Bonds are judged by distance.", "first_atoms_near_the_line_of_flight_in_r²SCAN": [{"atom": "W", "depth_Å": 0.0, "off_the_line_by_Å": 0.77, "bonded_to": "9 W", "its_shortest_bond_Å": 2.49, "Bader_charge_e": -0.11}, {"atom": "W", "depth_Å": 1.5, "off_the_line_by_Å": 1.23, "bonded_to": "13 W", "its_shortest_bond_Å": 2.49, "Bader_charge_e": 0.07}, {"atom": "W", "depth_Å": 3.1, "off_the_line_by_Å": 1.03, "bonded_to": "14 W", "its_shortest_bond_Å": 2.72, "Bader_charge_e": 0.02}, {"atom": "W", "depth_Å": 4.66, "off_the_line_by_Å": 1.2, "bonded_to": "14 W", "its_shortest_bond_Å": 2.72, "Bader_charge_e": 0.03}], "outcome_in_r²SCAN": "The He is reflected, and keeps 7.64 eV (95.5% of its energy). Nothing else leaves within 111 fs. No bond is left broken or new.", "the_trajectory_in_r²SCAN": {"fs": 111, "steps": 83, "the_projectile's_greatest_depth_Å": -0.92, "its_closest_approaches_Å": {"W": 1.29}, "what_came_clear": [{"what": "He", "through": "the top", "clear_after_fs": 48, "kinetic_energy_far_away_eV": 7.64, "degrees_from_the_normal": 59, "turned_by_degrees": 121, "cost_of_the_rest_of_its_way_when_taken_out_eV": -0.03}], "greatest_kinetic_energy_of_one_of_the_slab's_atoms_eV": {"W": {"in_the_trajectory": 0.33, "from_a_head-on_collision_of_two_free_atoms": 0.67}}, "where_the_energy_is_at_the_end_eV": {"the_motion_of_all_that_left": 7.64, "the_motion_of_all_that_stayed": 0.09, "potential_energy": 0.28, "taken_up_by_friction": 0.01, "lost_by_the_total's_error": -0.02}, "some_steps": {"columns": ["fs", "the projectile's depth, Å", "its kinetic energy, eV", "its nearest atom, Å", "the slab's kinetic energy, eV", "the potential energy, eV"], "rows": [[0.7, -3.42, 7.97, "W 3.51", 0.0, 0.03], [4.0, -2.77, 7.88, "W 2.88", 0.0, 0.12], [7.3, -2.12, 7.68, "W 2.26", 0.0, 0.32], [10.8, -1.47, 6.78, "W 1.66", 0.0, 1.21], [14.6, -0.96, 1.97, "W 1.29", 0.1, 6.01], [16.0, -0.92, 3.4, "W 1.38", 0.22, 4.4], [20.1, -1.07, 5.88, "W 1.99", 0.33, 1.83], [23.9, -1.3, 6.46, "W 2.55", 0.35, 1.23], [31.1, -1.88, 7.3, "W 2.17", 0.34, 0.4], [37.9, -2.52, 7.53, "W 2.53", 0.3, 0.22], [41.3, -2.84, 7.55, "W 2.93", 0.28, 0.21], [48.1, -3.5, 7.62, "W 3.93", 0.23, 0.17], [93.2, null, null, null, 0.08, 0.3]]}}, "the_hardest_collision": {"about": "The step with the greatest force on the projectile, before anything had left. Its potential energy counts from the slab at rest and the projectile far away, and is a single point in each method on r²SCAN's structures. ", "fs": 14.6, "depth_Å": -0.96, "nearest_atom": "W", "distance_Å": 1.29, "r²SCAN_force_eV_per_Å": 25.8, "the_projectile's_kinetic_energy_eV": 1.97, "potential_energy_eV": {"r²SCAN": 6.01, "r²SCAN+rVV10": 5.97, "PBEsol": 5.66, "RPBE": 6.35}, "the_methods'_spread": "0.69 eV, which is 9% of the impact's energy"}, "starting_structure": {"about": "36 atoms at and beneath the first contact, relaxed in r²SCAN. All places are in Cartesian Å, with x and y from the aim, and z from the host's top. The line of flight crosses x = y = 0 at z = 2.00.", "cell": [[0.0, 8.942, 0.0], [-8.942, -4.471, 0.0], [0.0, 0.0, 25.1]], "atoms": ["W 0.06 -0.77 0.00", "W -2.15 0.91 0.00", "W 2.32 0.91 0.00", "W 0.06 3.70 0.00", "W -2.15 -3.56 0.00", "W 2.32 -3.56 0.00", "W -4.41 -0.76 0.00", "W 4.53 -0.76 0.00", "W 0.07 1.23 -1.50", "W -2.16 -1.08 -1.50", "W 2.31 -1.08 -1.50", "W 0.07 -3.24 -1.50", "W -2.16 3.39 -1.50", "W 2.31 3.39 -1.50", "W -4.40 1.23 -1.50", "W 4.54 1.23 -1.50", "W 0.08 -1.03 -3.10", "W -2.15 1.18 -3.10", "W 2.32 1.18 -3.10", "W 0.08 3.44 -3.10", "W -2.15 -3.29 -3.10", "W 2.32 -3.29 -3.10", "W -4.39 -1.03 -3.10", "W 4.55 -1.03 -3.10", "W 0.08 1.20 -4.66", "W -2.15 -1.04 -4.66", "W 2.32 -1.04 -4.66", "W 0.08 -3.27 -4.66", "W -2.15 3.43 -4.66", "W 2.32 3.43 -4.66", "W -4.39 1.20 -4.66", "W 4.55 1.20 -4.66", "W 0.09 -1.04 -6.27", "W -2.15 1.20 -6.27", "W 2.32 1.20 -6.27", "W 0.09 3.43 -6.27"]}, "run_times": ["r²SCAN relaxation in VASP, 3 runs (64 atoms): 2,251 to 3,655 s each on 32 vCPUs (AMD EPYC).", "single points of a free atom or molecule in VASP, in several spin states (r²SCAN) (1 atoms): 33 s on 16 vCPUs (AMD EPYC).", "a leg of a r²SCAN trajectory in VASP (65 atoms): 6,245 s on 32 vCPUs (AMD EPYC).", "single points in VASP (r²SCAN, r²SCAN+rVV10, PBEsol, RPBE), 2 runs (64 to 65 atoms): 1,292 to 1,477 s each on 32 vCPUs (AMD EPYC, Intel Xeon).", "single points of a free atom or molecule in VASP, in several spin states (r²SCAN, r²SCAN+rVV10, PBEsol, RPBE) (1 atoms): 79 s on 16 vCPUs (AMD EPYC).", "r²SCAN single point in VASP, with Bader's charges by critic2 (64 atoms): 726 s on 32 vCPUs (Intel Xeon)."]}